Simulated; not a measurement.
{"formula": "ZrTeS", "space_group": "P3m1", "property": "band gap", "method": {"name": "HSE06, without phonons or spin–orbit coupling, but for the values that name the coupling", "program": "dft"}, "notes": ["The change that spin–orbit coupling makes to the gap is from HSE06 made self-consistent with it.", "In our tests on 16 gaps under 4 eV, HSE06 with the coupling was 0.2 eV narrower than measured on average, and it can be 1 eV narrower in an ionic crystal."], "caution": "Some of these results are doubtful; see the notes after them.", "values": {"band_gap_eV": 0.28, "gap_type": "indirect", "valence_top_at": "Γ", "conduction_bottom_at": "L", "least_direct_gap_eV": 0.85, "least_direct_gap_at": "Γ", "band_gap_with_spin_orbit_eV": 0.0}, "structure": {"cell": {"a": 3.832, "c": 6.36}, "sites": [["Zr", "1a", 0, 0, 0], ["Te", "1b", "1/3", "2/3", 0.2981], ["S", "1c", "2/3", "1/3", 0.7974]], "relaxed_in": "r²SCAN+rVV10", "starting_structure": "a calculated one, made by putting other elements into a structure from the Materials Project or the Crystallography Open Database and relaxing it with the learned potential PET-OMat"}, "ground_state": {"method": "r²SCAN+rVV10", "program": "dft", "energy_above_hull_meV_per_atom": 7, "band_gap_eV": 0.0, "band_gap_with_spin_orbit_eV": 0.0, "magnetic_order": "none"}, "notes_on_the_results": {"notes": ["With the coupling, any gap is under 0.05 eV.", "The remaining notes are on the crystal's structure and ground state.", "The ground state's bands, in r²SCAN+rVV10, touch or overlap only slightly, and that functional can close a real gap.", "Spin–orbit coupling takes the ground state's density of states at the Fermi level from 0.04 to 0.12 per eV per atom."], "on_the_method": {"known_error": "In our tests on 27 semiconductors to which it gave under 1 eV, HSE06 missed the measured gap by 0.2 eV on average."}}, "run_times": {"this_property": ["HSE06 single point with band energies, 2 runs (3 atoms, 240 k-points): 17 s (bands at 2 k-points) and 21 s (bands at 3 k-points) on 16 vCPUs (Intel Xeon).", "HSE06+SOC single point with band energies (3 atoms, 240 k-points, bands at 1 k-point): 1.7 min on 16 vCPUs (AMD EPYC).", "Together these used 37 vCPU-minutes."]}}